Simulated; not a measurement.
{"formula": "TbPO4", "space_group": "I4_1/amd", "property": "the elastic constants, and the bulk, shear and Young's moduli", "method": {"name": "small strains, starting from the crystal as relaxed in revTPSS", "program": "VASP 6.6.1", "run_in": "revTPSS", "as_run": ["VASP strained the relaxed crystal, in revTPSS."], "by_quantity": ["bulk modulus: revTPSS, Hill's mean"], "in_general": "The cell is strained slightly along each independent direction, its atoms are relaxed, and the elastic constants are read from the stresses, in the ground state's own method and magnetic order. The moduli are Hill's means for a dense polycrystal at 0 K. They say how a perfect crystal gives at first, and nothing of when it yields or breaks. Our DFT code, VASP or ABINIT gives the forces and stresses, and our own scripts fit the constants to them. Outside our DFT code they also relax the atoms, and they correct VASP's stress for its cutoff.", "caveats": ["Our PAW files hold the 4f electrons of Tb in the core, as those of a trivalent ion, so its 4f moments and levels are left out unless a method treats that shell by name."]}, "notes": ["VASP strained the relaxed crystal, in revTPSS."], "caution": "Some of these results are doubtful; see the notes after them.", "structure": {"origin_choice": 2, "cell": {"a": 6.953, "c": 6.043}, "sites": [["Tb", "4a", 0, 0.75, 0.125], ["P", "4b", 0, 0.25, 0.375], ["O", "16h", 0, 0.0755, 0.2155]], "relaxed_in": "revTPSS", "starting_structure": "a measured one from the Crystallography Open Database"}, "values": {"bulk_modulus_in_GPa": 142, "shear_modulus_in_GPa": 60, "Young's_modulus_in_GPa": 157}, "notes_on_the_results": {"notes": ["Elastic constants in GPa (atoms relaxed under strains of about 1%, x along a and y in the plane of a and b): C₁₁ = 262, C₁₂ = 27.7, C₁₃ = 94.8, C₃₃ = 360, C₄₄ = 70.1, C₆₆ = 14.8.", "A polycrystal, by Hill's mean: bulk modulus 142 GPa, shear modulus 59.6 GPa, Young's modulus 157 GPa, Poisson's ratio 0.32. The crystal is so anisotropic that the mean is only a rough guide, since Reuss's and Voigt's bounds put the shear modulus between 43.6 and 75.5 GPa."]}, "run_times": {"this_calculation": ["The learned potential PET-OMat, finite-difference Hessian to precondition DFT's relaxation, 4 runs (12 atoms): 7 s each on 4 vCPUs (Intel Xeon), summing to 28 s.", "VASP, revTPSS relaxation in a fixed cell for the elastic constants, 4 runs (12 atoms, 5×5×5 k-mesh): from 76 s (2 steps) to 3.4 min (3 steps) on 16 vCPUs (AMD EPYC), summing to 9.7 min.", "Together these used 2.6 vCPU-hours."]}}